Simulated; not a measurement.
{"formula": "Hg(IO3)2", "space_group": "P2_1", "property": "large polarons", "method": {"name": "r²SCAN+rVV10, by Fröhlich's model and Feynman's solution of it, from the band masses, the Born charges and the vibrations at Γ, with the response to a field in r²SCAN", "program": "dft", "known_error": "In our tests on six simple semiconductors and halides, the electrons' coupling lay within 20% of the value that follows from measurements in five (listed by Devreese, arXiv:cond-mat/0004497) and was half of it in CuCl (whose measured phonon we took from memory), and holes, edges of d or f bands and compounds of Pb, Bi or Po weren't tested."}, "notes": ["Spin–orbit coupling is left out. Where an edge is made of the levels of Hg or I, other than s levels, it can change that carrier's mass severalfold, and the other values change with the mass.", "Masses are in electron masses, at the polar phonons' energy from each band edge, and α is the Fröhlich coupling. The model leaves out short-range forces, which can trap a carrier whatever its α.", "Here k is in the reciprocal vectors of the cell that is given.", "The remaining notes are on the crystal's structure and ground state.", "The gap in r²SCAN+rVV10 is typically 20 to 30% too narrow, by our tests."], "values": {"electron_frohlich_coupling": 5.13, "electron_polaron_binding_meV": 199, "electron_polaron_mass_m_e": null, "hole_frohlich_coupling": 4.72, "hole_polaron_binding_meV": 183, "hole_polaron_mass_m_e": 7.9, "mean_longitudinal_polar_phonon_meV": 36}, "structure": {"cell": {"a": 5.707, "b": 5.616, "c": 8.915, "beta": 102.88}, "sites": [["Hg", "2a", 0.0792, 0, 0.1724], ["I", "2a", 0.2741, 0.4816, 0.5724], ["I", "2a", 0.4355, 0.5209, 0.1526], ["O", "2a", 0.0355, 0.6902, 0.5812], ["O", "2a", 0.1688, 0.3369, 0.0686], ["O", "2a", 0.2294, 0.3216, 0.7449], ["O", "2a", 0.3109, 0.6704, 0.3022], ["O", "2a", 0.3375, 0.7552, 0.0113], ["O", "2a", 0.4714, 0.1718, 0.3402]], "relaxed_in": "r²SCAN+rVV10", "starting_structure": "a measured one from the Crystallography Open Database"}, "ground_state": {"method": "r²SCAN+rVV10", "program": "dft", "energy_above_hull_meV_per_atom": 0, "magnetic_order": "none"}, "notes_on_the_results": {"notes": ["ε∞ is 4.49 and ε₀ is 13.9, and 1/ε∞ − 1/ε₀, as a mean over directions, is 0.151. The longitudinal polar modes that screen most lie between 8 and 96 meV. One mean stands for them only roughly.", "Electrons, at the zone-boundary point k = (0.5, 0, −0.5): the conductivity mass is 2.0, and α uses ⟨√m⟩² = 2.5. Summed over the polar modes, α is 5.13, and with a mean phonon of 36 meV the length √(ħ/2mω) is 6.6 Å. The polaron is bound by 199 meV, and its mass is 10. With the band's anisotropy, the coupling adds to the polaron's mass, to first order, as α = 5.94 would in a round band. By direction and band, the masses run from about 1.2 to 7.6 or more, so one mass stands for them only roughly. The polaron's mass counts as no value, since at so strong a coupling it rises steeply with any error in α, and the carrier may trap itself.", "Holes, at the zone-boundary point k = (0.5, 0, −0.5): the conductivity mass is 2.0, and α uses ⟨√m⟩² = 2.1. Summed over the polar modes, α is 4.72, and with a mean phonon of 36 meV the length √(ħ/2mω) is 7.1 Å. The polaron is bound by 183 meV, and its mass is 7.9. With the band's anisotropy, the coupling adds to the polaron's mass, to first order, as α = 5.25 would in a round band. By direction and band, the masses run from about 1.2 to 5.2 or more, so one mass stands for them only roughly.", "Each band within 0.12 eV of an edge is calculated out to 0.4 Å⁻¹ from it, and interpolated smoothly between the calculated directions. The conductivity mass is from the carriers' mean squared speed in those bands, by Boltzmann's weights. Their kT is set to two fifths of the phonons' energy, so that a parabolic band's current would be carried at that energy.", "For the coupling and the range of masses, a band is taken as a parabola in each direction, which understates α and the polaron's mass where it flattens further out. Where it doesn't reach the phonons' energy, the parabola is fitted where it comes nearest to that, and is rough. In the coupling, a split-off band counts by its Boltzmann factor at 300 K, or is left out if it's over 0.04 eV away and flat in some direction. A polaron's mass is the conductivity mass times the factor that Feynman's whole solution gives for the ellipsoid that best fits its band."]}, "run_times": {"this_property": ["r²SCAN+rVV10 finite-difference Γ-point phonons with their ground state (18 atoms, 36 k-points): 3.5 min on 16 vCPUs (Intel Xeon).", "r²SCAN DFPT permittivity and Born charges with their ground state (18 atoms, 36 k-points, further k-points of its own for the field's response): 19 s on 16 vCPUs (Intel Xeon).", "r²SCAN+rVV10 single point with band energies (18 atoms, 36 k-points, bands at 105 k-points): 22 s on 16 vCPUs (Intel Xeon).", "r²SCAN+rVV10 single point with band energies, 4 runs (18 atoms, 36 k-points): from 16 s (bands at 6 k-points) to 19 s (bands at 15 k-points) on 4 vCPUs (Intel Xeon), summing to 69 s.", "Together these used 72 vCPU-minutes."]}}